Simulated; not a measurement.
{"property": "formation energy and charge levels of a defect in a 2D semiconductor or insulator", "host": "monolayer MoSe₂ (2H)", "formula": "MoSe2", "defect": "the atoms of N₂ on a site of Se", "symbol": "N₂_Se", "series": ["Groups on a site of Se, in monolayer MoSe₂, with what is put in changing", "Monolayers with N₂ on the site of an anion, with the host changing"], "method": "Plane-wave PAW DFT in our DFT code, on a free-standing monolayer that repeats only in its plane, with no symmetry and no vibrations. r²SCAN+rVV10 made 114 rough relaxations in a cell of 48 sites at one k-point, from different sites, remade bonds, random moves and net spins, and from the lowest neutral shapes among 120 relaxations in the learned potential PET-MAD and in another. r²SCAN+rVV10 relaxed the lowest few at each charge in the main cell of 108 sites at Γ, and HSE06, which has no dispersion here, relaxed the lowest few of those, and each charge's shape at the next. r²SCAN+rVV10 also tried HSE06's lowest. rev-vdW-DF2 relaxed only r²SCAN+rVV10's lowest, or failing that HSE06's. Each of these three functionals has its own lattice, which is held. Forces were brought under 0.025 eV/Å. The charges from −2 to +2 were tried. The screened hybrid is a single point on HSE06's structure. It is r²SCAN with a share of exact exchange that follows the sheet's calculated screening, from 6% at short range to 100% at long range. Spin–orbit coupling is only in the values that name it, which are single points with any moment along the normal. Each listed charge's lowest state in the main cell was tested by our DFT code's search for lower electronic states. A charged cell is corrected to a lone defect by our own form of the dielectric-slab correction (after Komsa and others, Phys. Rev. X 4, 031044), with r²SCAN+rVV10's static polarisabilities and the far atoms' potentials.", "lab_check_and_known_error": "This kind missed its lab check for levels, sites and ionisation energies, and passed it for the type of doping. The levels were measured by tunnelling in Mo and W dichalcogenides on substrates, while these sheets are free, and are themselves uncertain by 0.1 to 0.35 eV. With spin–orbit shifts added, HSE06's one-electron levels missed 21 measured depths by 0.30 eV on average (14% of the gap, against a mark of 10%), mostly by being shallower, and ordered 87% of clearly different pairs rightly. Its charge transition levels missed 12 by 0.29 eV (15%), the screened hybrid's by 0.27 (14%), and both ordered only 55% rightly. HSE06 had the measured type of doping in 24 of 26 cases, and the site, shape or spin in 10 of 14, some of them measured on thicker crystals, and two hosts' ionisation energies missed by 3% on average. Before doubtful measurements were set aside those were 25 of 29, 10 of 15 and, for three hosts, 6%. No formation energy was checked against a measurement. In r²SCAN+rVV10, and mostly in Mo and W dichalcogenides, a cell about twice as large moved formation energies and levels by 0.02 eV on average (under 1% of the mean energy or gap), though a shallow carrier's can move by 0.2. In that functional VASP repeated 49 formation energies to 0.02 eV on average (0.7% of their mean size), and 99 levels to under 0.01 eV (0.3% of the gap). In 59 cases from across this kind, a search with three times the starts found an HSE06 state that was over 0.1 eV lower (4% of a typical gap) at 10 of 195 charges, by up to 0.85 eV, though at none in a Mo or W dichalcogenide.", "definitions": "A defect counts as named while its guests stay near their sites and no other atom leaves its own by most of a bond. Other defects of the same atoms, such as swaps, weren't searched in full. Charge transition levels are thermodynamic, between the lowest shapes and spins found at each charge, and include the weakly screened energy of charging a sheet in vacuum. Of the band gaps, only the screened hybrid's and G₀W₀'s have that energy too, so a level just beyond another method's edge (a negative depth) can be inside a free sheet's gap. The screened hybrid's depths can be a few tenths of an eV too large, as its gap is mostly wider than G₀W₀'s and lacks spin–orbit coupling. A substrate or a dielectric would narrow the gap, and make donors and acceptors shallower. A carrier spreads over the cell if its mean weight on the outer half of the atoms is over 60% of that on all. A charge that is only such a carrier isn't counted, and a method that doesn't hold a charge has no value for its levels. A defect that is positive at mid-gap acts as a donor, and one that is negative as an acceptor, while a neutral one may still be a deep trap. There two charges are given where a level lies within 0.1 eV, and a neutral defect's spread carrier counts as given up. The screening length is 2π times the in-plane polarisability. One-electron levels are Kohn–Sham eigenvalues above that method's valence band, aligned by the far atoms with no charge correction. They're among the ten bands on either side of the last filled one, less those that spread over the cell. Without spin or spin–orbit coupling each holds two electrons. HSE06's solid reservoirs have r²SCAN+rVV10's cells, which are scaled to its own minimum unless they hold layers, chains or molecules. In a limit that is rich in one of the host's elements, the monolayer sets the other's, and no further compound is considered. A method in which the monolayer is unstable against its elements has no such limits. Heights count from the bent sheet, and nearest atoms are in Å from the defect's middle, with z along the normal. Moments are Hirshfeld's. A small v is a vacancy.", "notes": ["In HSE06 and r²SCAN+rVV10 neutral N₂_Se is metastable, since the same atoms are lower as another defect, which is described at the end. No barrier between them was calculated, and no other neutral value is of that form.", "N₂_Se(-1) is counted, in r²SCAN+rVV10 and the runs that start from it, with another shape. There: One N lies 0.37 Å inwards from a site of Se, with 1 N at 1.18 Å and 3 Mo at 2.30 Å. One N lies 0.80 Å outwards from a site of Se, with 1 N at 1.18 Å.", "In HSE06 the level to the charge +2 lies well inside the valence band, and isn't listed.", "In HSE06 the level to the charge -2 lies well inside the conduction band, and isn't listed."], "host_values": {"lattice_constants_Å": {"HSE06": [3.281], "r²SCAN+rVV10": [3.304], "rev-vdW-DF2": [3.304]}, "bonds_in_HSE06_Å": {"Mo–Se": [2.51]}, "band_gap_eV": {"HSE06": 1.98, "screened hybrid": 2.44, "r²SCAN+rVV10": 1.57, "rev-vdW-DF2": 1.49, "r²SCAN+rVV10 with spin–orbit coupling": 1.46, "G₀W₀ from r²SCAN, on HSE06's structure": 2.18}, "valence_band_from_the_vacuum_eV": {"HSE06": -5.72, "screened hybrid": -5.99, "r²SCAN+rVV10": -5.58, "rev-vdW-DF2": -5.53, "r²SCAN+rVV10 with spin–orbit coupling": -5.48}, "static_screening_length_in_r²SCAN+rVV10_Å": 49.5, "carriers_trapped_by_the_perfect_sheet": {"about": "In the same cells and methods, the sheet with no defect was searched for a pair of holes or of electrons that traps itself, from joined atoms and broken bonds, and in HSE06 for a single carrier, from a few distortions. A positive depth means that they are lower trapped than in the band, and a negative one that the state is metastable. No barrier to trapping was calculated, and none of this was checked against a measurement.", "states": [{"carriers": "an electron", "structure_in_HSE06": "No bond is made or broken. The largest moment is 0.53 μB, on Mo.", "transition": "(0/-1)", "below_the_conduction_band_eV": {"HSE06": -0.29, "screened hybrid": -0.07}}]}, "formation_energy_eV_per_formula_unit": {"HSE06": -2.31, "r²SCAN+rVV10": -2.05, "rev-vdW-DF2": -1.85}}, "formation_energy_when_neutral_eV": {"caution": "Some of these results are doubtful; see the notes after them.", "from N₂ gas and solid Se (P3_121)": {"HSE06": 3.51, "r²SCAN+rVV10": 2.91, "rev-vdW-DF2": 2.9}, "on the two limits": "They are lower bounds, since a guest's own compounds with the host's elements may form first, which can raise them by several eV.", "Mo-rich, with N from N₂ gas": {"HSE06": 2.36, "r²SCAN+rVV10": 1.88, "rev-vdW-DF2": 1.98}, "Se-rich, with N from N₂ gas": {"HSE06": 3.51, "r²SCAN+rVV10": 2.91, "rev-vdW-DF2": 2.9}, "notes_on_the_results": {"caution": ["At the charge 0 the same atoms were 0.7 eV lower as another defect, in HSE06, which isn't counted."]}}, "charge_with_the_Fermi_level_at_mid_gap": {"HSE06": "0", "screened hybrid": "0", "r²SCAN+rVV10": "0", "rev-vdW-DF2": "0"}, "charges_stable_within_the_gap": {"HSE06": [1, 0, -1], "screened hybrid": [1, 0, -1]}, "charge_transition_levels": [{"transition": "(+1/0)", "caution": "Some of these results are doubtful; see the notes after them.", "from_the_vacuum_eV": {"HSE06": -5.35, "screened hybrid": -5.43, "r²SCAN+rVV10": -5.41, "rev-vdW-DF2": -5.31, "r²SCAN+rVV10 with spin–orbit coupling": -5.4}, "above_the_valence_band_eV": {"HSE06": 0.37, "screened hybrid": 0.56, "r²SCAN+rVV10": 0.17, "rev-vdW-DF2": 0.22, "r²SCAN+rVV10 with spin–orbit coupling": 0.08}, "below_the_conduction_band_eV": {"HSE06": 1.6, "screened hybrid": 1.88, "r²SCAN+rVV10": 1.4, "rev-vdW-DF2": 1.27, "r²SCAN+rVV10 with spin–orbit coupling": 1.38}, "notes_on_the_results": {"caution": ["At the charge 0 the same atoms were 0.7 eV lower as another defect, in HSE06, which isn't counted."]}}, {"transition": "(0/-1)", "caution": "Some of these results are doubtful; see the notes after them.", "from_the_vacuum_eV": {"HSE06": -4.06, "screened hybrid": -3.88, "r²SCAN+rVV10": -3.93, "rev-vdW-DF2": -4.11, "r²SCAN+rVV10 with spin–orbit coupling": -3.93}, "above_the_valence_band_eV": {"HSE06": 1.66, "screened hybrid": 2.1, "r²SCAN+rVV10": 1.65, "rev-vdW-DF2": 1.42, "r²SCAN+rVV10 with spin–orbit coupling": 1.55}, "below_the_conduction_band_eV": {"HSE06": 0.31, "screened hybrid": 0.33, "r²SCAN+rVV10": -0.08, "rev-vdW-DF2": 0.07, "r²SCAN+rVV10 with spin–orbit coupling": -0.09}, "notes_on_the_results": {"caution": ["At the charge -1, r²SCAN+rVV10 has another shape or spin than HSE06, and rev-vdW-DF2 starts from that. At the charge 0 the same atoms were 0.7 eV lower as another defect, in HSE06, which isn't counted. At the charge -1 the same atoms were 0.5 eV lower as another defect, in r²SCAN+rVV10's rough search, which isn't counted."]}}], "agreement_of_the_methods": "HSE06, r²SCAN+rVV10 and rev-vdW-DF2 agree on the sign of the formation energy from the elements, and span 0.61 eV, or 17% of the largest. HSE06, screened hybrid, r²SCAN+rVV10 and rev-vdW-DF2 agree on its charge at mid-gap. From the vacuum, the 4 functionals' (+1/0) levels span 0.12 eV, or 6% of HSE06's gap. From the vacuum, the 4 functionals' (0/-1) levels span 0.23 eV, or 12% of HSE06's gap.", "states": [{"charge": 1, "method": "HSE06", "net_spin_μB": 1, "structure": "One N lies 0.52 Å inwards and 0.12 Å sideways from a site of Se, with 1 N at 1.20 Å and 3 Mo at 2.15 (×2) and 2.22 Å. One N lies 0.44 Å outwards and 0.59 Å sideways from a site of Se, with 1 N at 1.20 Å and 1 Mo at 2.38 Å.", "largest_moments_μB": ["N 0.54", "Mo 0.19", "Mo 0.19", "N 0.08"], "Bader_charges_e": ["N -0.68", "N -0.12"], "one_electron_levels_in_the_gap_eV": {"HSE06": ["1.59: up, empty, 50% on Mo, 32% on Se, 18% on N", "1.88: up, empty, 77% on Mo, 20% on Se", "1.48: down, empty, 45% on Mo, 36% on N, 19% on Se", "1.67: down, empty, 57% on Mo, 30% on Se, 14% on N", "1.92: down, empty, 73% on Mo, 23% on Se"], "r²SCAN+rVV10 with spin–orbit coupling": ["0.86: empty", "1.04: empty", "1.12: empty", "1.36 (×2): empty"]}, "charge_correction_eV": 0.71, "nearest_atoms": ["N 0.31 -0.18 1.10", "N -0.31 0.18 2.07", "Mo 0.21 -1.98 -0.07", "Mo 1.82 0.80 -0.07", "Mo -1.38 0.79 0.04", "Se -1.42 2.75 1.65", "Se -3.09 -0.14 1.65", "Se 0.19 -0.11 -1.76", "Se 1.83 -2.93 1.61", "Se 3.45 -0.12 1.61", "Se 1.83 2.67 1.63", "Se -1.40 -2.92 1.63", "Mo 3.47 -2.00 -0.04"], "next_states_found": [{"higher_by_eV": {"HSE06": 0.33}, "net_spin_μB": 1, "structure": "One N lies 0.26 Å inwards and 0.60 Å sideways from a site of Se, with 1 N at 1.19 Å and 2 Mo at 2.07 and 2.31 Å. From it, that site's other neighbours are 1 Mo at 2.90 Å. One N lies 0.26 Å inwards and 0.60 Å sideways from a site of Se, with 1 N at 1.19 Å and 2 Mo at 2.08 and 2.31 Å."}]}, {"charge": 0, "method": "HSE06", "net_spin_μB": 2, "structure": "One N lies 0.47 Å inwards from a site of Se, with 1 N at 1.21 Å and 3 Mo at 2.21 Å. One N lies 0.74 Å outwards from a site of Se, with 1 N at 1.21 Å.", "largest_moments_μB": ["N 0.96", "Mo 0.35", "Mo 0.35", "Mo 0.35", "Mo -0.08", "Mo -0.08", "Mo -0.08"], "Bader_charges_e": ["N -0.74", "N -0.07"], "one_electron_levels_in_the_gap_eV": {"HSE06": [], "r²SCAN+rVV10 with spin–orbit coupling": ["0.04: filled", "0.10: filled", "1.36 (×2): empty"]}, "nearest_atoms": ["N 0.00 0.00 1.13", "N 0.00 0.00 2.34", "Mo 1.60 0.92 -0.08", "Mo 0.00 -1.84 -0.08", "Mo -1.59 0.92 -0.09", "Se 0.00 0.00 -1.79", "Se 1.61 -2.79 1.61", "Se 3.22 0.00 1.61", "Se 1.62 2.79 1.61", "Se -1.61 -2.79 1.61", "Se -1.61 2.79 1.61", "Se -3.22 0.00 1.61"], "next_states_found": [{"higher_by_eV": {"HSE06": 0.08}, "net_spin_μB": 2, "structure": "One N lies 0.16 Å outwards and 0.52 Å sideways from a site of Se, with 1 N at 1.10 Å and 1 Mo at 2.14 Å. From it, that site's other neighbours are 2 Mo at 2.97 Å. One N lies 1.18 Å outwards and 0.08 Å sideways from a site of Se, with 1 N at 1.10 Å."}, {"higher_by_eV": {"HSE06": 0.23}, "net_spin_μB": 0, "structure": "One N lies 0.24 Å inwards and 0.25 Å sideways from a site of Se, with 1 N at 1.15 Å and 3 Mo at 2.25 (×2) and 2.68 Å. One N lies 0.89 Å outwards and 0.05 Å sideways from a site of Se, with 1 N at 1.15 Å. Its moments are opposed (a broken-symmetry state), so this isn't a true gap between multiplets."}]}, {"charge": -1, "method": "HSE06", "net_spin_μB": 1, "structure": "One N lies 0.31 Å outwards and 0.55 Å sideways from a site of Se, with 1 N at 1.10 Å and 1 Mo at 2.12 Å. From it, that site's other neighbours are 2 Mo at 3.06 Å. One N lies 1.35 Å outwards and 0.16 Å sideways from a site of Se, with 1 N at 1.10 Å.", "largest_moments_μB": ["Mo 0.64", "Mo 0.64", "Mo -0.13", "Mo -0.08", "Mo -0.08", "Mo -0.05", "Mo -0.05"], "Bader_charges_e": ["N -0.34", "N +0.05"], "one_electron_levels_in_the_gap_eV": {"HSE06": ["0.34: up, filled, 66% on Mo, 30% on Se", "0.57: up, filled, 65% on Mo, 28% on Se, 7% on N", "0.97: down, filled, 64% on Mo, 28% on Se, 8% on N", "1.82: down, empty, 59% on Mo, 30% on Se, 11% on N"], "r²SCAN+rVV10 with spin–orbit coupling": ["0.61: filled", "0.89: filled", "1.11: filled"]}, "charge_correction_eV": 0.73, "nearest_atoms": ["N 0.17 0.10 1.95", "N -0.17 -0.10 2.98", "Mo 1.17 0.68 0.17", "Mo -0.32 -2.08 -0.15", "Mo -1.97 0.77 -0.15", "Se 3.00 -0.20 1.69", "Se 1.32 2.70 1.69", "Se -1.92 -2.95 1.58", "Se -3.51 -0.19 1.58", "Se -1.96 2.60 1.60", "Se 1.27 -2.99 1.60", "Se -0.30 -0.17 -1.71"]}], "lowest_neutral_shapes_of_the_search": [{"method": "r²SCAN+rVV10, roughly, in the small cell", "above_the_lowest_eV": 0.0, "net_spin_μB": 2, "structure": "One N lies 0.46 Å inwards from a site of Se, with 1 N at 1.20 Å and 3 Mo at 2.23 Å. One N lies 0.74 Å outwards from a site of Se, with 1 N at 1.20 Å."}, {"method": "r²SCAN+rVV10, roughly, in the small cell", "above_the_lowest_eV": 0.35, "net_spin_μB": 0, "structure": "One N lies 0.49 Å inwards and 0.11 Å sideways from a site of Se, with 1 N at 1.20 Å and 3 Mo at 2.21 (×2) and 2.24 Å. One N lies 0.51 Å outwards and 0.54 Å sideways from a site of Se, with 1 N at 1.20 Å and 1 Mo at 2.48 Å."}, {"method": "r²SCAN+rVV10, roughly, in the small cell", "above_the_lowest_eV": 0.38, "net_spin_μB": 0, "structure": "One N lies 0.16 Å outwards and 0.58 Å sideways from a site of Se, with 1 N at 1.12 Å and 1 Mo at 2.12 Å. From it, that site's other neighbours are 2 Mo at 2.96 Å. One N lies 1.22 Å outwards and 0.23 Å sideways from a site of Se, with 1 N at 1.12 Å."}, {"method": "r²SCAN+rVV10, roughly, in the small cell", "above_the_lowest_eV": 0.5, "net_spin_μB": 0, "structure": "One N lies 0.29 Å inwards and 0.62 Å sideways from a site of Se, with 1 N at 1.24 Å and 2 Mo at 2.07 and 2.28 Å. From it, that site's other neighbours are 1 Mo at 2.92 Å. One N lies 0.28 Å inwards and 0.63 Å sideways from a site of Se, with 1 N at 1.24 Å and 2 Mo at 2.07 and 2.29 Å."}], "the_same_neutral_atoms_as_another_defect": {"lower_by_eV": {"HSE06": 0.66, "r²SCAN+rVV10": 0.19}, "method": "HSE06", "net_spin_μB": 0, "structure": "One N lies 3.65 Å beyond the sheet's outer plane of atoms, leaning from its nearest atom, with 1 N at 1.09 Å. One N lies 3.13 Å beyond the sheet's outer plane of atoms, in line with a site of Se along the normal, with 1 N at 1.09 Å. A site of Se is empty, and around it Mo–Mo is 3.11 Å, against 3.28 Å in the perfect sheet. No covalent bond's length joins the N₂ to the sheet."}, "run_times": ["r²SCAN+rVV10 single point in our DFT code (48 atoms): 16 s on 4 vCPUs (AMD EPYC).", "r²SCAN+rVV10 rough relaxations of the search, up to eight in turn, in our DFT code, 22 runs (49 atoms): 68 to 2,634 s each on 4 vCPUs (AMD EPYC, Intel Xeon).", "relaxations with a learned potential, and not DFT (49 atoms): 8 s on one shared H100.", "relaxations with the learned potential PET-MAD, and not DFT (49 atoms): 116 s on 16 vCPUs (AMD EPYC).", "r²SCAN+rVV10 single point in our DFT code, 7 runs (108 to 109 atoms): 47 to 266 s each on 16 vCPUs (AMD EPYC, Intel Xeon).", "r²SCAN+rVV10 relaxation in our DFT code, 16 runs (109 atoms): 83 to 1,075 s each on 16 vCPUs (AMD EPYC, Intel Xeon, Intel Xeon Platinum 8488C).", "HSE06 single point in our DFT code (108 atoms): 20 s on one H200.", "HSE06 relaxation in our DFT code, 6 runs (109 atoms): 18 to 53 s each on one H200.", "HSE06 relaxation in our DFT code, 11 runs (109 atoms): 381 to 6,532 s each on 16 vCPUs (AMD EPYC, AMD EPYC 9755, Intel Xeon).", "HSE06 relaxation in our DFT code (109 atoms): 29 s on one H100.", "r²SCAN+rVV10 search for a lower electronic state in our DFT code, 7 runs (109 atoms): 340 to 1,725 s each on 16 vCPUs (AMD EPYC, Intel Xeon).", "HSE06 search for a lower electronic state in our DFT code (109 atoms): 79 s on one H100.", "HSE06 search for a lower electronic state in our DFT code, 6 runs (109 atoms): 1,188 to 3,537 s each on 32 vCPUs (AMD EPYC, Intel Xeon).", "screened hybrid single point in our DFT code (108 atoms): 43 s on one H200.", "screened hybrid single point with a search for a lower electronic state in our DFT code, 5 runs (109 atoms): 2,827 to 10,021 s each on 32 vCPUs (Intel Xeon).", "rev-vdW-DF2 single point in our DFT code (108 atoms): 37 s on 16 vCPUs (AMD EPYC).", "rev-vdW-DF2 relaxation with a search for a lower electronic state in our DFT code, 5 runs (109 atoms): 93 to 1,007 s each on 16 vCPUs (AMD EPYC, Intel Xeon).", "r²SCAN+rVV10 spin–orbit single point in our DFT code (108 atoms): 20 s on one H200.", "r²SCAN+rVV10 spin–orbit single point with a search for a lower electronic state in our DFT code, 5 runs (109 atoms): 346 to 2,269 s each on 32 vCPUs (Intel Xeon)."]}